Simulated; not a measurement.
{"formula": "Ga7Te10", "space_group": "R32", "property": "Raman spectrum", "method": {"name": "harmonic modes at Γ, from force constants by displacements in r²SCAN+rVV10, and Born charges and Raman tensors by perturbation theory in r²SCAN, with Placzek's formula for a powder's areas at 532 nm and 300 K, off resonance", "program": "The DFT code, with our own scripts for the modes, their symmetries and their areas", "known_error": "In our tests on 40 insulators, half of 110 measured Raman lines were met within 1.4%, and nine in ten within 7%; the line of largest area was the one that is measured strongest in 8 of 10 crystals (whose spectra we took from memory), and no efficiency was set against a measured one."}, "notes": ["Strongest means of largest area. Widths aren't calculated, and a narrow line may stand taller.", "Only a few kinds of bond are examined in naming a mode's motion, so it may also stretch others.", "Polar modes are given at their transverse frequencies, with only the Raman area that is scattered within about 15 cm⁻¹ of those. Their longitudinal and oblique waves scatter at other frequencies, and are left out of the lines, the total and the shares.", "Stability away from Γ wasn't calculated.", "The values leave out spin–orbit coupling.", "The remaining notes are on the crystal's structure and ground state.", "Without spin–orbit coupling, a narrow gap in r²SCAN+rVV10 of a compound of Sb, Te, Hg or Tl can be too wide as well as too narrow."], "caution": "Some of these results are doubtful; see the notes after them.", "structure": {"cell": {"a": 14.389, "c": 17.886}, "sites": [["Ga", "6c", 0, 0, 0.069], ["Ga", "18f", 0.0042, 0.4166, 0.7488], ["Ga", "18f", 0.0787, 0.1929, 0.2691], ["Te", "6c", 0, 0, 0.332], ["Te", "9d", 0.5872, 0, 0], ["Te", "9e", 0.1717, 0, 0.5], ["Te", "18f", 0.0316, 0.4665, 0.3954], ["Te", "18f", 0.0532, 0.8621, 0.1279]], "relaxed_in": "r²SCAN+rVV10", "starting_structure": "a measured one from the Crystallography Open Database"}, "values": {"lines_allowed_by_symmetry": 49, "strongest_line_cm-1": 140, "strongest_line_percent_of_area": 23, "strongest_line_efficiency_1e-9_per_cm_per_sr": 7700, "total_efficiency_1e-9_per_cm_per_sr": 34000, "lines": [{"frequency_cm-1": 35, "symmetry": "E", "area_percent_of_strongest": null, "kinetic_energy_and_motion": "Te 87%"}, {"frequency_cm-1": 35, "symmetry": "A1", "area_percent_of_strongest": null, "kinetic_energy_and_motion": "Te 74%, Ga 26%"}, {"frequency_cm-1": 43, "symmetry": "E", "area_percent_of_strongest": null, "kinetic_energy_and_motion": "Te 75%, Ga 25%"}, {"frequency_cm-1": 48, "symmetry": "E", "area_percent_of_strongest": null, "kinetic_energy_and_motion": "Te 79%, Ga 21%"}, {"frequency_cm-1": 51, "symmetry": "E", "area_percent_of_strongest": 2, "kinetic_energy_and_motion": "Te 70%, Ga 30%"}, {"frequency_cm-1": 54, "symmetry": "E", "area_percent_of_strongest": 29, "kinetic_energy_and_motion": "Te 78%, Ga 22%"}, {"frequency_cm-1": 55, "symmetry": "A1", "area_percent_of_strongest": 11, "kinetic_energy_and_motion": "Te 74%, Ga 26%"}, {"frequency_cm-1": 60, "symmetry": "E", "area_percent_of_strongest": 5, "kinetic_energy_and_motion": "Te 67%, Ga 33%"}, {"frequency_cm-1": 61, "symmetry": "E", "area_percent_of_strongest": 2, "kinetic_energy_and_motion": "Te 75%, Ga 25%"}, {"frequency_cm-1": 64, "symmetry": "E", "area_percent_of_strongest": "<1", "kinetic_energy_and_motion": "Te 67%, Ga 33%"}, {"frequency_cm-1": 67, "symmetry": "E", "area_percent_of_strongest": "<1", "kinetic_energy_and_motion": "Te 70%, Ga 30%"}, {"frequency_cm-1": 67, "symmetry": "A1", "area_percent_of_strongest": 47, "kinetic_energy_and_motion": "Te 71%, Ga 29%"}, {"frequency_cm-1": 68, "symmetry": "E", "area_percent_of_strongest": 5, "kinetic_energy_and_motion": "Te 71%, Ga 29%"}, {"frequency_cm-1": 71, "symmetry": "A1", "area_percent_of_strongest": 6, "kinetic_energy_and_motion": "Te 76%, Ga 24%"}, {"frequency_cm-1": 76, "symmetry": "E", "area_percent_of_strongest": "<1", "kinetic_energy_and_motion": "Te 67%, Ga 33%"}, {"frequency_cm-1": 80, "symmetry": "E", "area_percent_of_strongest": 11, "kinetic_energy_and_motion": "Te 72%, Ga 28%"}, {"frequency_cm-1": 81, "symmetry": "E", "area_percent_of_strongest": 3, "kinetic_energy_and_motion": "Te 72%, Ga 28%"}, {"frequency_cm-1": 83, "symmetry": "E", "area_percent_of_strongest": 9, "kinetic_energy_and_motion": "Te 70%, Ga 30%"}, {"frequency_cm-1": 88, "symmetry": "A1", "area_percent_of_strongest": 24, "kinetic_energy_and_motion": "Te 78%, Ga 22%"}, {"frequency_cm-1": 96, "symmetry": "A1", "area_percent_of_strongest": 10, "kinetic_energy_and_motion": "Te 77%, Ga 23%"}, {"frequency_cm-1": 97, "symmetry": "E", "area_percent_of_strongest": 1, "kinetic_energy_and_motion": "Te 73%, Ga 27%"}, {"frequency_cm-1": 115, "symmetry": "A1", "area_percent_of_strongest": 35, "kinetic_energy_and_motion": "Te 89%"}, {"frequency_cm-1": 126, "symmetry": "E", "area_percent_of_strongest": 3, "kinetic_energy_and_motion": "Te 94%"}, {"frequency_cm-1": 128, "symmetry": "E", "area_percent_of_strongest": 6, "kinetic_energy_and_motion": "Te 98%"}, {"frequency_cm-1": 129, "symmetry": "A1", "area_percent_of_strongest": 69, "kinetic_energy_and_motion": "Te 97%"}, {"frequency_cm-1": 130, "symmetry": "E", "area_percent_of_strongest": 5, "kinetic_energy_and_motion": "Te 96%"}, {"frequency_cm-1": 137, "symmetry": "E", "area_percent_of_strongest": 12, "kinetic_energy_and_motion": "Te 97%"}, {"frequency_cm-1": 140, "symmetry": "A1", "area_percent_of_strongest": 100, "kinetic_energy_and_motion": "Te 99%"}, {"frequency_cm-1": 165, "symmetry": "E", "area_percent_of_strongest": 3, "kinetic_energy_and_motion": "Ga 63%, Te 37%; stretches Ga–Te"}, {"frequency_cm-1": 170, "symmetry": "A1", "area_percent_of_strongest": 12, "kinetic_energy_and_motion": "Ga 66%, Te 34%; stretches Ga–Te"}, {"frequency_cm-1": 173, "symmetry": "E", "area_percent_of_strongest": "<1", "kinetic_energy_and_motion": "Ga 58%, Te 42%; stretches Ga–Te"}, {"frequency_cm-1": 175, "symmetry": "A1", "area_percent_of_strongest": "<1", "kinetic_energy_and_motion": "Ga 67%, Te 33%; stretches Ga–Te"}, {"frequency_cm-1": 177, "symmetry": "E", "area_percent_of_strongest": 2, "kinetic_energy_and_motion": "Ga 63%, Te 37%; stretches Ga–Te"}, {"frequency_cm-1": 180, "symmetry": "E", "area_percent_of_strongest": "<1", "kinetic_energy_and_motion": "Ga 62%, Te 38%; stretches Ga–Te"}, {"frequency_cm-1": 183, "symmetry": "E", "area_percent_of_strongest": "<1", "kinetic_energy_and_motion": "Ga 61%, Te 39%; stretches Ga–Te"}, {"frequency_cm-1": 184, "symmetry": "E", "area_percent_of_strongest": 2, "kinetic_energy_and_motion": "Ga 60%, Te 40%; stretches Ga–Te"}, {"frequency_cm-1": 188, "symmetry": "E", "area_percent_of_strongest": "<1", "kinetic_energy_and_motion": "Ga 67%, Te 33%; stretches Ga–Te"}, {"frequency_cm-1": 194, "symmetry": "A1", "area_percent_of_strongest": "<1", "kinetic_energy_and_motion": "Ga 78%, Te 22%; stretches Ga–Te"}, {"frequency_cm-1": 196, "symmetry": "E", "area_percent_of_strongest": 3, "kinetic_energy_and_motion": "Ga 75%, Te 25%; stretches Ga–Te"}, {"frequency_cm-1": 201, "symmetry": "E", "area_percent_of_strongest": 1, "kinetic_energy_and_motion": "Ga 73%, Te 27%; stretches Ga–Te"}, {"frequency_cm-1": 206, "symmetry": "E", "area_percent_of_strongest": 1, "kinetic_energy_and_motion": "Ga 72%, Te 28%; stretches Ga–Te"}, {"frequency_cm-1": 209, "symmetry": "A1", "area_percent_of_strongest": 6, "kinetic_energy_and_motion": "Ga 76%, Te 24%; stretches Ga–Te"}, {"frequency_cm-1": 221, "symmetry": "E", "area_percent_of_strongest": 3, "kinetic_energy_and_motion": "Ga 73%, Te 27%; stretches Ga–Te"}, {"frequency_cm-1": 225, "symmetry": "E", "area_percent_of_strongest": "<1", "kinetic_energy_and_motion": "Ga 71%, Te 29%; stretches Ga–Te"}, {"frequency_cm-1": 226, "symmetry": "A1", "area_percent_of_strongest": "<1", "kinetic_energy_and_motion": "Ga 78%, Te 22%; stretches Ga–Te"}, {"frequency_cm-1": 236, "symmetry": "E", "area_percent_of_strongest": 1, "kinetic_energy_and_motion": "Ga 76%, Te 24%; stretches Ga–Te"}, {"frequency_cm-1": 243, "symmetry": "E", "area_percent_of_strongest": "<1", "kinetic_energy_and_motion": "Ga 76%, Te 24%; stretches Ga–Te"}, {"frequency_cm-1": 248, "symmetry": "A1", "area_percent_of_strongest": 3, "kinetic_energy_and_motion": "Ga 77%, Te 23%; stretches Ga–Te"}, {"frequency_cm-1": 255, "symmetry": "A1", "area_percent_of_strongest": 1, "kinetic_energy_and_motion": "Ga 95%"}], "optical_modes_by_where_symmetry_allows_them": {"Raman": "16A1", "infrared": "17A2", "Raman and infrared": "33E"}, "mean_electronic_permittivity": 9.02}, "ground_state": {"method": "r²SCAN+rVV10", "program": "dft", "energy_above_hull_meV_per_atom": 0, "magnetic_order": "none"}, "notes_on_the_results": {"notes": ["Its lines under 50 cm⁻¹ aren't counted among the strongest, in the shares or in the efficiencies. They lie close to the laser's own line, and their areas go nearly as the inverse square of an unsure frequency. As calculated, and in percent of the strongest line above 50 cm⁻¹, those areas are 4 at 35, 6 at 35, 4 at 43 and 3 at 48 cm⁻¹.", "The line at 129 cm⁻¹ is 69% as strong as the strongest, so the calculation's error could make them change places.", "In the vibration at 140 cm⁻¹, with the largest move of an atom taken as 0.1 Å, the first-order changes of length include +0.02 Å for Ga–Ga (2.47 Å long) and −0.09 to +0.03 Å for Ga–Te (2.56 to 2.67 Å long, and changing most at 2.67).", "For the three strongest lines above 50 cm⁻¹, the sites with at least 15% of the kinetic energy are: Te4 (59%), Te5 (21%) and Te3 (18%) in the A1 line at 140 cm⁻¹; Te4 (41%), Te2 (23%) and Te5 (21%) in the A1 line at 129 cm⁻¹; Te5 (39%), Te4 (30%) and Ga2 (27%) in the A1 line at 67 cm⁻¹. An element's sites are numbered in the structure's order.", "With a least direct gap of only 1.18 eV in r²SCAN+rVV10, the Raman strengths are rough, and in our test a gap of 1.2 eV gave ZnO the wrong strongest line. They grow fast as a gap narrows, so any error in the gap shows in them, and a laser of 2.33 eV that is near the real gap, or above it, gives other strengths, by resonance."]}, "run_times": {"this_property": ["r²SCAN+rVV10 finite-difference Γ-point phonons with their ground state (34 atoms, 3×3×3 k-mesh): 32 s on one H100 GPU.", "r²SCAN DFPT permittivity and Born charges with their ground state (34 atoms, 3×3×3 k-mesh, 5×5×5 k-mesh for the density and further k-points of its own for the field's response): 5.8 min on 16 vCPUs (Intel Xeon 6975P-C).", "r²SCAN DFPT Raman tensors and χ⁽²⁾ with their ground state (34 atoms, 3×3×3 k-mesh, 5×5×5 k-mesh for the density and further k-points of its own for the field's response): 39 min on 16 vCPUs (Intel Xeon).", "Together these used 12 vCPU-hours and 32 s of an H100."]}}